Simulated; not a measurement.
{"material": "amorphous Al₆₈Mg₃₂ oxynitride with 17% N", "family": "amorphous high-κ oxides", "design": {"base": "Al", "second": "Mg", "second_percent": 32, "third": null, "third_percent": 0, "fourth": null, "fourth_percent": 0, "nitrogen": 17}, "nominal_atomic_percent": {"Al": 30.42, "Mg": 14.32, "N": 9.39, "O": 45.86}, "method": "One cell of this glass, which learned potentials quenched from the melt and DFT then relaxed. One cell's values scatter about the glass's. Springs kept the hot anions from pairing. So fast a quench leaves more disorder than a real glass has, and the composition may really crystallise or unmix. VASP then calculated the cells in r²SCAN+rVV10 at one k-point, without spin. A cell counts as relaxed if no force is over 0.15 eV/Å. A learned potential proposes how the ions follow a strain or a field, and directions in which it slides are pinned. That can leave one cell's modulus a fifth too high. The moduli are Voigt's averages, an upper bound. Neighbours are counted within 1.32 times the cation's usual distance to its three nearest anions, and their means are over the cations. The mean bond length averages each kind of bond's median. The formation energy is from the elements' crystals and molecules, whose runs had their own cutoff and k-meshes, with no correction. The electrons' responses are plain r²SCAN's. The spectrum is of independent electrons on a finer mesh, with the empty bands raised by HSE06's shift. Tauc's line is fitted where α is 30,000 to 200,000 per cm, and no gap is given where it ends well below the cells' lowest transitions. The index is at 633 nm, from ε∞ in a finite field, with that spectrum's dispersion.", "check_against_measurements": {"summary": "Against measurements on dense films and bulk glasses of oxides and oxynitrides, this method's mean error, and its root-mean-square error in a change, were: density 1% low and 5% (45 cases); Young's modulus 18% low and 21% (29 cases); index 1% high and 3% (34 cases); dielectric constant κ 3% low and 37% (76 cases); Tauc gap 13% low and 23% (31 cases, and 1 with no value). Over amorphous materials of all sorts, they were 1% high and 2% for 50 bond lengths, and 1% high and 13% for 53 coordination numbers. No formation energy or thermal conductivity was compared.", "properties": {"density": {"bar": "met", "least_change_taken_as_resolved": "12%"}, "Young's modulus": {"bar": "missed, with an error in a change of 21% (23% among films), against a bar of 11% and 64% for predicting no change", "least_change_taken_as_resolved": "26%"}, "refractive index": {"bar": "missed, with an error in a change of 4.1% among films, against a bar of 3.5% and 19% for predicting no change", "least_change_taken_as_resolved": "7%"}, "dielectric constant κ": {"bar": "missed, with an error in a change of 37% (45% among films), against a bar of 15% and 90% for predicting no change", "least_change_taken_as_resolved": "57%"}, "Tauc gap": {"bar": "missed, with an error in a change of 23%, against a bar of 9% and 39% for predicting no change", "least_change_taken_as_resolved": "26%"}, "mean bond length": {"bar": "missed, with an error in a change of 2.7% among films, against a bar of 2% and 22% for predicting no change", "least_change_taken_as_resolved": "4%"}, "mean coordination number": {"bar": "missed, with an error in a change of 13% (15% among films), against a bar of 10% and 69% for predicting no change", "least_change_taken_as_resolved": "17%"}}}, "atoms_in_the_cell": {"Al": 31, "Mg": 14, "N": 9, "O": 47}, "density_g_per_cm3": 2.809, "youngs_modulus_gpa": 133.869, "mean_coordination": 4.156, "mean_bond_length_angstrom": 1.876, "formation_energy_ev_per_atom": -2.771, "static_dielectric_constant": 8.169, "refractive_index": 1.708, "tauc_gap_ev": 3.954, "bulk_modulus_gpa": 109.55, "shear_modulus_gpa": 51.634, "electronic_dielectric_constant": 2.852, "hse06_gap_between_levels_at_gamma_ev": 3.523, "failures": [], "structure_from_the_learned_potential": {"cubic_cell_side_angstrom": 10.675, "positions_angstrom": {"Al": [[1.514, 9.268, 5.231], [7.067, 8.244, 3.018], [8.689, 9.501, 8.157], [9.899, 0.529, 5.698], [6.893, 5.202, 6.025], [9.673, 6.99, 6.317], [9.15, 9.25, 0.656], [5.181, 0.451, 6.848], [2.184, 3.632, 7.275], [5.003, 5.283, 0.07], [4.554, 5.78, 7.98], [10.333, 4.415, 2.096], [10.392, 4.658, 8.035], [1.511, 9.409, 1.789], [4.625, 3.781, 2.871], [2.832, 7.279, 10.336], [4.942, 0.79, 9.961], [2.193, 4.018, 4.04], [4.576, 9.328, 1.19], [3.952, 5.55, 5.428], [7.256, 4.854, 2.663], [5.929, 1.009, 2.204], [10.485, 7.104, 0.193], [0.266, 1.528, 0.642], [9.886, 8.779, 3.736], [3.297, 8.88, 7.69], [7.186, 7.221, 0.748], [7.979, 1.08, 10.569], [2.209, 0.984, 9.139], [2.27, 1.37, 6.028], [7.395, 10.458, 4.598]], "Mg": [[10.455, 3.382, 5.295], [0.929, 6.563, 3.599], [9.714, 1.77, 8.348], [1.773, 6.623, 7.729], [6.251, 8.079, 6.335], [1.579, 4.767, 10.602], [8.7, 1.98, 2.85], [6.203, 2.832, 5.015], [5.577, 8.36, 9.07], [3.035, 1.46, 1.733], [8.906, 3.878, 10.586], [6.417, 3.041, 8.468], [4.671, 10.145, 4.289], [8.338, 6.85, 8.685]], "N": [[3.722, 7.341, 8.71], [8.732, 7.592, 10.603], [6.37, 8.932, 4.502], [0.971, 0.164, 5.805], [5.381, 6.258, 6.368], [4.391, 0.032, 2.365], [1.831, 3.082, 5.542], [8.595, 3.9, 1.905], [1.085, 8.779, 3.487]], "O": [[4.47, 4.097, 4.588], [6.406, 0.844, 5.614], [2.951, 8.528, 0.996], [8.534, 10.215, 9.892], [6.127, 8.505, 1.531], [1.192, 6.827, 9.791], [4.982, 9.756, 10.219], [8.15, 6.217, 6.714], [5.587, 4.728, 1.69], [9.064, 9.882, 4.851], [2.549, 10.056, 8.67], [1.361, 0.509, 1.581], [3.811, 0.571, 5.67], [7.388, 0.52, 3.001], [5.498, 1.279, 8.374], [6.642, 3.637, 6.73], [7.406, 6.59, 2.411], [0.384, 3.324, 0.827], [9.916, 7.247, 4.605], [6.303, 1.248, 0.449], [0.279, 5.982, 1.506], [5.775, 2.504, 3.049], [0.198, 8.837, 0.741], [5.139, 4.495, 9.149], [3.156, 5.113, 7.037], [9.069, 0.306, 7.284], [3.393, 1.489, 10.424], [2.289, 8.196, 6.38], [9.422, 1.871, 4.645], [9.289, 1.056, 1.116], [8.167, 2.443, 9.493], [8.705, 8.904, 2.408], [6.065, 6.637, 10.248], [3.317, 5.69, 0.335], [9.372, 5.232, 9.325], [2.61, 1.975, 7.735], [9.749, 8.183, 7.629], [9.986, 3.229, 7.177], [2.607, 5.785, 4.288], [0.227, 5.843, 6.826], [2.967, 3.277, 2.558], [1.339, 4.287, 8.701], [0.525, 1.307, 9.604], [7.149, 4.61, 4.371], [0.434, 4.423, 3.654], [4.922, 9.4, 7.196], [7.225, 8.503, 8.071]]}}, "structure_relaxed_by_dft": {"cubic_cell_side_angstrom": 10.67, "positions_angstrom": {"Al": [[1.509, 9.252, 5.226], [7.06, 8.239, 3.01], [8.693, 9.491, 8.154], [9.894, 0.534, 5.692], [6.888, 5.199, 6.024], [9.676, 6.974, 6.318], [9.146, 9.236, 0.649], [5.179, 0.456, 6.845], [2.188, 3.625, 7.277], [5.0, 5.282, 0.076], [4.557, 5.779, 7.98], [10.334, 4.41, 2.093], [10.391, 4.648, 8.034], [1.512, 9.398, 1.788], [4.625, 3.789, 2.872], [2.829, 7.273, 10.329], [4.938, 0.796, 9.959], [2.196, 4.023, 4.044], [4.574, 9.324, 1.186], [3.95, 5.547, 5.435], [7.266, 4.855, 2.663], [5.928, 1.014, 2.203], [10.482, 7.101, 0.185], [0.267, 1.526, 0.651], [9.879, 8.774, 3.729], [3.288, 8.875, 7.693], [7.183, 7.222, 0.736], [7.975, 1.077, 10.568], [2.192, 0.975, 9.137], [2.267, 1.37, 6.024], [7.391, 10.453, 4.593]], "Mg": [[10.455, 3.385, 5.297], [0.924, 6.552, 3.599], [9.703, 1.76, 8.347], [1.779, 6.614, 7.737], [6.237, 8.094, 6.324], [1.581, 4.758, 10.603], [8.694, 1.989, 2.849], [6.206, 2.826, 5.011], [5.573, 8.363, 9.056], [3.029, 1.468, 1.735], [8.876, 3.885, 10.585], [6.414, 3.037, 8.465], [4.674, 10.159, 4.277], [8.344, 6.849, 8.675]], "N": [[3.72, 7.333, 8.703], [8.731, 7.584, 10.588], [6.357, 8.933, 4.492], [0.972, 0.161, 5.783], [5.383, 6.262, 6.369], [4.39, 0.039, 2.354], [1.833, 3.086, 5.545], [8.598, 3.897, 1.909], [1.083, 8.77, 3.485]], "O": [[4.467, 4.103, 4.585], [6.414, 0.843, 5.621], [2.953, 8.517, 0.996], [8.528, 10.21, 9.884], [6.123, 8.503, 1.519], [1.193, 6.821, 9.781], [4.981, 9.757, 10.21], [8.166, 6.178, 6.724], [5.594, 4.723, 1.685], [9.061, 9.883, 4.842], [2.522, 10.036, 8.672], [1.361, 0.506, 1.587], [3.821, 0.594, 5.664], [7.383, 0.529, 3.002], [5.492, 1.281, 8.371], [6.608, 3.635, 6.726], [7.395, 6.588, 2.4], [0.399, 3.315, 0.836], [9.91, 7.244, 4.607], [6.298, 1.252, 0.448], [0.285, 5.973, 1.494], [5.768, 2.506, 3.049], [0.201, 8.829, 0.741], [5.139, 4.493, 9.151], [3.161, 5.105, 7.043], [9.066, 0.3, 7.278], [3.383, 1.487, 10.417], [2.294, 8.188, 6.372], [9.407, 1.883, 4.648], [9.283, 1.067, 1.116], [8.159, 2.439, 9.489], [8.7, 8.901, 2.402], [6.054, 6.637, 10.238], [3.312, 5.683, 0.332], [9.375, 5.224, 9.323], [2.599, 1.966, 7.738], [9.75, 8.172, 7.621], [9.987, 3.216, 7.178], [2.608, 5.796, 4.293], [0.239, 5.828, 6.823], [2.966, 3.291, 2.552], [1.34, 4.282, 8.703], [0.513, 1.302, 9.606], [7.146, 4.611, 4.371], [0.435, 4.431, 3.654], [4.913, 9.401, 7.196], [7.225, 8.498, 8.055]]}}, "run_times": ["melt and quench on the learned potential PET-MAD-S 1.6 (with VASP's single points, to correct its pressure), 6 runs (96 to 101 atoms): 5,294 to 5,699 s each on 4 vCPUs (AMD EPYC).", "r²SCAN+rVV10 relaxation in VASP, 6 runs (96 to 101 atoms): 172 to 317 s each on 16 vCPUs (AMD EPYC, Intel Xeon).", "r²SCAN response to a field in VASP, 4 runs (96 to 101 atoms): 393 to 835 s each on 16 vCPUs (AMD EPYC, Intel Xeon).", "r²SCAN+rVV10 force constants in VASP, 4 runs (96 to 101 atoms): 337 to 1,218 s each on 16 vCPUs (AMD EPYC, Intel Xeon).", "r²SCAN+rVV10 elastic constants in VASP, 6 runs (96 to 101 atoms): 493 to 762 s each on 16 vCPUs (AMD EPYC, Intel Xeon).", "HSE06 levels in VASP, 4 runs (96 to 101 atoms): 76 to 155 s each on 16 vCPUs (AMD EPYC, Intel Xeon).", "r²SCAN optical spectrum in VASP, 4 runs (96 to 101 atoms): 322 to 430 s each on 16 vCPUs (AMD EPYC)."]}